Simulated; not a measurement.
{"formula": "BaWO4", "space_group": "I4_1/a", "property": "relaxed structure and ground state", "method": {"name": "MS2", "program": "VASP 6.6.1", "in_general": "The crystal is relaxed with density functional theory in VASP, a plane-wave PAW code, using MS2, a meta-GGA functional, with spin. DFT starts from a learned potential's guess (PET-MAD or PET-OMat) where that lies near the starting structure, and from the starting structure too where the guess goes far. A few collinear magnetic orders are tried wherever a moment survives, and the relaxation keeps the starting symmetry unless such an order lowers it. All this is at 0 K, for perfectly ordered crystals, without zero-point energy, spin–orbit coupling, a Hubbard U or long-range dispersion forces. VASP gives the energies, forces and stresses, and our own optimiser moves the atoms and the cell, with the stress corrected for the finite cutoff. In our tests, runs on one structure settled in states up to 0.17 eV per atom apart, and volumes were up to 8% too small."}, "values": {"volume_Å3_per_atom": 16.78, "density_g_per_cm3": 6.35, "formation_energy_eV_per_atom": -2.687, "band_gap_eV": 5.06, "least_direct_gap_eV": 5.1, "magnetic_order": "none"}, "structure": {"origin_choice": 2, "cell": {"a": 5.633, "c": 12.693}, "sites": [["Ba", "4a", 0, 0.25, 0.125], ["W", "4b", 0, 0.25, 0.625], ["O", "16f", 0.1245, 0.0186, 0.7037]], "relaxed_in": "MS2", "starting_structure": "a calculated one from the Materials Project", "before_relaxation": {"space_group": "I4_1/a", "origin_choice": 2, "cell": {"a": 5.667, "c": 12.739}, "sites": [["Ba", "4a", 0, 0.25, 0.125], ["W", "4b", 0, 0.25, 0.625], ["O", "16f", 0.1255, 0.0193, 0.7036]]}}, "notes_on_the_results": {"notes": ["Relaxed BaWO₄: space group I4_1/a, 12 atoms in the primitive cell, 16.78 Å³ per atom, 6.35 g/cm³", "Neighbours: Ba has 8 O (4 at 2.74 and 4 at 2.79 Å) [BaO₈ triangular dodecahedron]. W has 4 O at 1.79 Å [WO₄ tetrahedron]. O has 1 W at 1.79 Å and 2 Ba at 2.74 and 2.79 Å. The shortest Ba–W distance is 3.98 Å.", "Formation energy: −2.687 eV per atom, from bcc Ba (space group Im-3m), bcc W (space group Im-3m) and O₂ molecules.", "Magnetism: no moments survive from a start with parallel spins.", "Band gap (MS2): 5.06 eV, indirect, from Γ to the zone-boundary point k = (0, 0, 1). The least direct gap is 5.10 eV, at Γ. Here k is in the reciprocal axes of the conventional cell."]}, "run_times": {"this_calculation": ["VASP, MS2 single point, 2 runs (12 atoms): 2.9 min (32 k-points, spin-polarised, light settings) and 4.5 min (128 k-points) on 4 vCPUs (AMD EPYC).", "The learned potential PET-OMat, finite-difference Hessian to precondition DFT's relaxation (12 atoms): 11 s on 4 vCPUs (AMD EPYC).", "VASP, MS2 relaxation (12 atoms, 32 k-points, 3 steps): 5.0 min on 4 vCPUs (AMD EPYC).", "VASP, MS2 single point with band energies (12 atoms, 4×4×4 k-mesh, bands at 50 k-points): 7.6 min on 4 vCPUs (AMD EPYC).", "Together these used 81 vCPU-minutes."]}}